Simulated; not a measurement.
{"formula": "CsLaPo2", "space_group": "R-3m", "property": "spin–orbit splittings at the band edges", "method": {"name": "r²SCAN with spin–orbit coupling", "program": "dft", "known_error": "In our tests on 11 semiconductors with no atom heavier than tellurium, r²SCAN's split-off energies were typically 5% under the measured ones (in Carrier and Wei, arXiv:cond-mat/0403409), while its gaps are usually too narrow, and its spin splittings have had only one test against measurement (Sakano et al., arXiv:1205.3005)."}, "notes": ["The bands, and so the gap, were made self-consistent with spin–orbit coupling, with no atom moved.", "The crystal has an inversion, which with time reversal keeps every level twofold, so no band's spins are split.", "Coordinates of k are in the reciprocal axes of the conventional cell.", "The remaining notes are on the crystal's structure and ground state.", "Nearly all the compounds of Po from which the hull is built are copies of like elements' compounds, so a missing competing phase is likelier than usual.", "Without spin–orbit coupling, the gap in r²SCAN+rVV10 of a compound of Pb, Bi or Po can be far wider than the real one, as it is in PbTe and Bi₂Te₃.", "With spin–orbit coupling a gap in r²SCAN+rVV10 is usually too narrow, so it needn't be nearer the real one than the gap without."], "values": {"r²SCAN_gap_without_the_coupling_eV": 1.72, "r²SCAN_gap_with_the_coupling_eV": 1.04, "valence_top_at": "Γ", "conduction_bottom_at": "zone-boundary point k = (0, 0.5, 1)", "valence_spin_splitting_meV": 0, "valence_spin_splitting_coefficient_α_eV_Å": 0, "conduction_spin_splitting_meV": 0, "conduction_spin_splitting_coefficient_α_eV_Å": 0}, "structure": {"cell": {"a": 4.815, "c": 27.084}, "sites": [["Cs", "3a", 0, 0, 0], ["La", "3b", 0, 0, 0.5], ["Po", "6c", 0, 0, 0.2338]], "relaxed_in": "r²SCAN+rVV10", "starting_structure": "a guess, made by putting other elements into another crystal's structure, with its cell estimated from like compounds, by learned potentials and a fit to DFT's volumes"}, "ground_state": {"method": "r²SCAN+rVV10", "program": "dft", "energy_above_hull_meV_per_atom": 0, "magnetic_order": "none"}, "notes_on_the_results": {"notes": ["Without the coupling, the valence edge at Γ has three levels within 280 meV. With it, the second pair of levels there lies 221 meV lower than the first, and the third 1.55 eV lower. The closest fit to one threefold level has a split-off energy of 1.42 eV. That doesn't count as a value, since without the coupling another level lies 1.26 eV lower, and the coupling here may be strong enough to mingle the two.", "Without the coupling, the conduction edge isn't a threefold level that lies clear of the other bands, so it gets no split-off energy."]}, "run_times": {"this_property": ["r²SCAN single point, 2 runs (4 atoms): 5 s (50 k-points) and 13 s (256 k-points) on 4 vCPUs (Intel Xeon).", "r²SCAN single point with band energies, 3 runs (4 atoms, 50 k-points): from 7 s (bands at 12 k-points) to 14 s (bands at 56 k-points) on 4 vCPUs (Intel Xeon), summing to 30 s.", "r²SCAN+SOC single point with band energies (4 atoms, 50 k-points, with a search for the band edges over many further k-points): 45 s on 16 vCPUs (Intel Xeon).", "Together these used 15 vCPU-minutes."]}}